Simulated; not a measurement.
{"formula": "AgZnPO4", "space_group": "P2_1/c", "property": "refractive index and optical absorption", "method": {"name": "r²SCAN by independent particles, moved to HSE06's gap, without excitons, local fields, phonons or spin–orbit coupling", "program": "dft", "known_error": "In our tests on 54 crystals with direct gaps over 1.2 eV, it missed the refractive index measured below the gap by 3% on average, while Abbe numbers were about a quarter too high, and absorption near the edge was often only half the measured."}, "notes": ["The onsets share the error of HSE06's gap. In our tests on 80 compounds of Cu or Ag, HSE06 missed the measured gap by 0.35 eV on average, and was usually too narrow.", "The remaining notes are on the crystal's structure and ground state.", "r²SCAN puts Cu's and Ag's filled d levels too high, so such a compound's gap is typically 0.8 to 1.5 eV too narrow, and can close."], "caution": "The crystal's structure or ground state is in some doubt; see the notes after the results.", "structure": {"cell": {"a": 5.118, "b": 10.449, "c": 8.874, "beta": 124.1}, "sites": [["Ag", "4e", 0.1709, 0.1056, 0.4841], ["Zn", "4e", 0.343, 0.6579, 0.5263], ["P", "4e", 0.3856, 0.106, 0.2065], ["O", "4e", 0.0711, 0.122, 0.1905], ["O", "4e", 0.3506, 0.6711, 0.1156], ["O", "4e", 0.351, 0.1646, 0.0376], ["O", "4e", 0.4779, 0.537, 0.7238]], "relaxed_in": "r²SCAN", "starting_structure": "a measured one from the Crystallography Open Database"}, "values": {"refractive_index_at_long_wavelengths": 1.69, "electronic_permittivity": 2.84, "refractive_index_at_589_nm": 1.71, "birefringence_at_long_wavelengths": 0.004, "birefringence_at_589_nm": 0.005, "abbe_number": 48, "onset_of_direct_absorption_at_1_per_μm_eV": 4.49, "onset_above_band_gap_eV": 0.9, "onset_of_direct_absorption_at_10_per_μm_eV": 5.96, "direct_absorption_at_589_nm_per_μm": 0, "efficiency_of_an_ideal_solar_cell_0.5_μm_thick_by_direct_absorption_percent": 0.0}, "ground_state": {"method": "r²SCAN", "program": "dft", "energy_above_hull_meV_per_atom": 0, "magnetic_order": "none"}, "notes_on_the_results": {"notes": ["Every transition is moved up by 1.34 eV, which makes the least direct gap 3.67 eV, as in HSE06. The band gap in HSE06 is 3.59 eV, and without phonons nothing is absorbed between the two.", "The transition across r²SCAN's least direct gap, at Γ, is weak: its Kane energy 2|p|²/m is 0.01 eV, as a mean over polarisations. The first transition at that point whose mean Kane energy is 1 eV or more lies 2.52 eV higher.", "Direct absorption that is under 1 per μm, but can still matter in a thick piece, begins at the least direct gap of 3.67 eV.", "Some polarisation reaches 1 per μm at 4.26 eV, and at 4.57 eV all of them do, a spread of 0.31 eV. The first polarisation lies at 6° from a and the last nearly perpendicular to the ab plane, 87° apart.", "The remaining notes are on the crystal's structure and ground state.", "Learned potentials relaxed some other structures of this formula and put them higher, and DFT didn't calculate them, so one may still be lower."]}, "run_times": {"this_property": ["HSE06 single point with band energies (28 atoms, 45 k-points, bands at 2 k-points): 3.1 min on 16 vCPUs (AMD EPYC).", "r²SCAN single point with independent-particle optics (28 atoms, 48 k-points, 84 empty bands): 14 min on 4 vCPUs (AMD EPYC).", "r²SCAN single point with independent-particle optics (28 atoms, 48 k-points, 1 k-point for the optics, 40 empty bands): 15 s on 16 vCPUs (AMD EPYC).", "Together these used 1.8 vCPU-hours."]}}